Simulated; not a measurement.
{"formula": "C18H22CoN4O16", "space_group": "P-1", "property": "magnetic ground state among collinear orders", "method": {"name": "r²SCAN+rVV10", "program": "dft", "known_error": "On insulators without a U in our tests, it told rightly whether a magnet has a net moment or is an antiferromagnet in 124 of 135, missed measured ordered moments by 0.4 μB on average, and gave an order to 9 of 22 that really have none. Its competing phases and elements may have used any of our builds. Put on one zero, their energies agreed within 0.13 meV per atom in nine of ten, but about one magnetic run in fifty ended in another state."}, "notes": ["The moments are spins alone, and a site's is that within a sphere whose radius is about 0.4 of its atom's shortest bond.", "Without a U, the gap in r²SCAN+rVV10 of a compound with moments on an open d shell can be several times too narrow."], "caution": "Some of these results are doubtful; see the notes after them.", "values": {"magnetic_order": "ferromagnetic", "kind_of_order_is_decided_in_this_method": false, "net_moment_μB_per_formula_unit": 3.0, "magnetisation_T": 0.059, "site_moments_μB": {"Co": 2.58}}, "structure": {"cell": {"a": 6.278, "b": 8.604, "c": 11.724, "alpha": 89.42, "beta": 98.95, "gamma": 107.29}, "sites": [["N", "2i", 0.1173, 0.4423, 0.703], ["N", "2i", 0.4408, 0.7755, 0.5304], ["H", "2i", 0.1327, 0.9767, 0.6923], ["H", "2i", 0.1222, 0.111, 0.2504], ["H", "2i", 0.0468, 0.3597, 0.0634], ["H", "2i", 0.0674, 0.7737, 0.7388], ["H", "2i", 0.2507, 0.8803, 0.9074], ["H", "2i", 0.2471, 0.3691, 0.5062], ["H", "2i", 0.3138, 0.4648, 0.0271], ["H", "2i", 0.2719, 0.8618, 0.3262], ["H", "2i", 0.291, 0.396, 0.1705], ["H", "2i", 0.3414, 0.3297, 0.8741], ["H", "2i", 0.3995, 0.2231, 0.0301], ["Co", "1a", 0, 0, 0], ["C", "2i", 0.055, 0.8948, 0.7561], ["C", "2i", 0.2252, 0.3676, 0.0788], ["C", "2i", 0.2825, 0.3554, 0.6922], ["C", "2i", 0.331, 0.3295, 0.5837], ["C", "2i", 0.3243, 0.8188, 0.1052], ["C", "2i", 0.3885, 0.3074, 0.7927], ["C", "2i", 0.3972, 0.8004, 0.3203], ["C", "2i", 0.4481, 0.7701, 0.2132], ["C", "2i", 0.4936, 0.2509, 0.581], ["O", "2i", 0.0094, 0.4729, 0.614], ["O", "2i", 0.0971, 0.4793, 0.8004], ["O", "2i", 0.1694, 0.9549, 0.8698], ["O", "2i", 0.1823, 0.8902, 0.119], ["O", "2i", 0.246, 0.2145, 0.0459], ["O", "2i", 0.3094, 0.8554, 0.532], ["O", "2i", 0.367, 0.7829, 0.0085], ["O", "2i", 0.4798, 0.285, 0.3845]], "relaxed_in": "r²SCAN+rVV10", "starting_structure": "a measured one from the Crystallography Open Database"}, "ground_state": {"method": "r²SCAN+rVV10", "program": "dft", "energy_above_hull_meV_per_atom": 428}, "notes_on_the_results": {"notes": ["The lowest orders that were compared lie within 1 meV per magnetic atom of each other, so in this method the crystal would order only below about 10 K, if at all, unless other pairs of spins couple more strongly.", "Its volume ends 9% smaller than in the measured structure from which it began. The calculation leaves out thermal and zero-point expansion.", "The magnetic order is undecided, since the lowest states are too close to rank with confidence. One of them has opposed spins and no net moment, and the values are for another.", "This is the lowest state found from 13 collinear starts. With the full k-points, and relaxed only where that promised a gain, the best other state, in which the share of Co–Co pairs that are opposed is all at 6.28 Å, all at 8.60 Å and all at 11.72 Å, lies within 0.1 meV per Co of it.", "Other spin states of Co were relaxed from the one that is given, of a net 3 μB per Co, with any net moment held. They kept its symmetry, so another distortion could lower them. The state of 1 μB lies 560 meV per Co higher."]}}